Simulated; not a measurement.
{"formula": "BaWO4", "space_group": "I4_1/a", "property": "the bulk modulus, at the volume where the RPA's energy is least", "method": {"name": "the RPA on the bulk modulus, starting from the crystal as relaxed in r²SCAN", "program": "VASP 6.6.1; our DFT code", "by_quantity": ["bulk modulus: RPA"], "in_general": "Exact exchange plus correlation in the random-phase approximation (RPA), on r²SCAN's orbitals, at five volumes, without vibrations. The ground state's own method gives the curve's shape. Against measurements listed by Goldzak et al. (2022) and Levämäki et al. (2014), it missed on average by 2% for seven simple insulators, 4% for ten nonmagnetic transition metals and 7% for five soft metals. r²SCAN missed by 3, 8 and 6%. VASP gives the exchange and correlation energies, or our DFT code for a soft metal, and in a check the other repeats them. Our own scripts choose the cells, combine and extrapolate the runs, and fit the curve.", "caveats": ["VASP freezes the 4f shell of W, which can tilt the RPA's energy with the volume. In our tests at two volumes 15% apart, VASP favoured the smaller more than a second program, our DFT code, did, by 25 meV per atom in HfO₂, 11 in KTaO₃ and 15 in WO₃.", "The error allows for that.", "The error is judged from the energies' scatter and their changes with the settings, and from the error of the volume, on which a modulus depends steeply. It leaves out the RPA's own error."]}, "notes": ["VASP calculated the energy by the RPA, with exact exchange, on r²SCAN's orbitals, at 13.79, 15.24, 16.84, 18.61 and 20.57 Å³ per atom. The cell's shape changes as it does under a slight pressure in r²SCAN. At each volume, r²SCAN relaxed the atoms.", "VASP freezes the 4f shell of W, which can tilt the RPA's energy with the volume. In our tests at two volumes 15% apart, VASP favoured the smaller more than a second program, our DFT code, did, by 25 meV per atom in HfO₂, 11 in KTaO₃ and 15 in WO₃. The error allows for that.", "The error is judged from the energies' scatter and their changes with the settings, and from the error of the volume, on which a modulus depends steeply. It leaves out the RPA's own error. The calculations went as far as 27 k-points."], "structure": {"origin_choice": 2, "cell": {"a": 5.644, "c": 12.687}, "sites": [["Ba", "4a", 0, 0.25, 0.125], ["W", "4b", 0, 0.25, 0.625], ["O", "16f", 0.125, 0.0196, 0.7036]], "relaxed_in": "r²SCAN", "starting_structure": "a calculated one from the Materials Project"}, "values": {"bulk_modulus_by_the_RPA_in_GPa": 66}, "notes_on_the_results": {"notes": ["Bulk modulus by the RPA: 66 ± 6 GPa, at zero pressure and without vibrations. That is at 16.73 Å³ per atom, where its energy is least.", "From the same cells r²SCAN gives 63 GPa, at its own 16.84 Å³ per atom. The two methods' own moduli differ by no more than the error, so this doesn't settle which is the larger.", "At those volumes the RPA's energy lies 153, 37, 0, 38 and 121 meV per atom above the lowest of them, and r²SCAN's figures are 156, 36, 0, 30 and 107.", "r²SCAN's curve is scaled and tilted to fit the RPA's energies, which scatter about it by 2.4 meV per atom. The symmetry is kept, so nothing here tests whether the crystal is stable."], "on_the_method": {"uncertainty_of_the_calculation": {"bulk modulus": "5.7 GPa"}}}, "run_times": {"this_calculation": ["Our DFT code, r²SCAN relaxation in a fixed cell, 7 runs (12 atoms, 200 k-points): from 12 s (4 steps) to 36 s (7 steps) on 16 vCPUs, summing to 2.4 min."]}}